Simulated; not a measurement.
{"formula": "Zn5In2S8", "space_group": "I-4m2", "property": "electronic permittivity and Born charges", "method": {"name": "HSE06 perturbation theory, with the ions held, on the structure from r²SCAN", "program": "dft", "known_error": "In our tests of HSE06 on 19 crystals without moments, the electronic permittivity was typically 2% from the measured one, and at worst 35% too low."}, "notes": ["The indices and the reflectance, at normal incidence, hold well below the gap and above the vibrations, and the polarisability is by Clausius and Mossotti's relation. A single permittivity is a mean over directions, and the single index and the reflectance follow from the mean electronic permittivity. The principal indices are listed lowest first, and the birefringence is their spread.", "Tensors have x along a and y in the plane of a and b, and a Born tensor is that of the atom at its site's listed position, with a row for each direction of the field. An element's sites are numbered in the structure's order.", "The structure's stability wasn't tested in HSE06.", "The remaining notes are on the crystal's structure and ground state.", "The gap in r²SCAN is typically 20 to 30% too narrow, by our tests."], "caution": "Some of these results are doubtful; see the notes after them.", "values": {"electronic_permittivity": 5.28, "refractive_index": 2.3, "principal_refractive_indices": [2.295, 2.295, 2.302], "birefringence": 0.007, "reflectance_below_the_gap": 0.155, "electronic_polarisability_Å3_per_formula_unit": 45.5, "electronic_permittivity_tensor": [[5.27, 0, 0], [0, 5.27, 0], [0, 0, 5.3]], "born_charges_e": [{"site": "Zn1", "mean": 1.94, "tensor": [[1.97, 0, 0], [0, 1.97, 0], [0, 0, 1.89]]}, {"site": "Zn2", "mean": 2.01, "tensor": [[2.03, 0.19, 0.12], [0.19, 2.03, -0.12], [0.1, -0.1, 1.95]]}, {"site": "In", "mean": 2.81, "tensor": [[2.46, 0, 0], [0, 2.89, 0], [0, 0, 3.08]]}, {"site": "S1", "mean": -1.76, "tensor": [[-1.46, 0, 0.61], [0, -2.03, 0], [0.5, 0, -1.81]]}, {"site": "S2", "mean": -2.13, "tensor": [[-2.16, 0, 0.16], [0, -2.09, 0], [0.18, 0, -2.16]]}]}, "structure": {"cell": {"a": 7.689, "c": 10.97}, "sites": [["Zn", "2a", 0, 0, 0], ["Zn", "8h", 0.2386, 0.7386, 0.25], ["In", "4f", 0, 0.5, 0.0112], ["S", "8i", 0.2282, 0, 0.6255], ["S", "8i", 0.2428, 0, 0.1299]], "relaxed_in": "r²SCAN", "starting_structure": "a calculated one, made by putting other elements into a structure from the Materials Project or the Crystallography Open Database and relaxing it with the learned potential PET-OMat"}, "ground_state": {"method": "r²SCAN", "program": "dft", "energy_above_hull_meV_per_atom": 27, "magnetic_order": "none"}, "notes_on_the_results": {"notes": ["Those differ slightly, which adds to the error of any difference between the runs, and can by itself fail a check.", "The field's k-mesh was a little too coarse. So HSE06's response is corrected by two thirds of the change that r²SCAN shows from that mesh to a converged one, since HSE06's electronic permittivity changed by about that share in our tests. Uncorrected, the mean electronic permittivity is 5.13."]}, "run_times": {"this_property": ["HSE06 single point (15 atoms, 16 k-points): 22 s on 16 vCPUs (AMD EPYC).", "HSE06 DFPT permittivity and Born charges with their ground state (15 atoms, 16 k-points): 5.7 min on 16 vCPUs (AMD EPYC).", "r²SCAN DFPT permittivity and Born charges with their ground state (15 atoms, 16 k-points): 80 s on 4 vCPUs (AMD EPYC).", "r²SCAN DFPT permittivity and Born charges with their ground state (15 atoms, 75 k-points, further k-points of its own for the field's response): 32 s on 16 vCPUs (AMD EPYC).", "Together these used 1.9 vCPU-hours."]}}